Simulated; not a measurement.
{"material": "amorphous In₆₆Ga₂₄Sn₁₀ oxide", "nominal_atomic_percent": {"Ga": 9.41, "In": 25.88, "O": 60.78, "Sn": 3.92}, "how_its_cells_were_made": "The learned potential PET-MAD-S 1.6 cooled 6 melts of about 100 atoms (starting temperature 3400 to 3900 K) at 76 to 250 K/ps, with its pressure corrected to DFT's, to 45% of their starting temperature, and then to 300 K in a few ps. VASP, in r²SCAN+rVV10 without spin, then relaxed each glass's atoms and volume at 0 K. Springs kept the hot anions from pairing. So fast a quench leaves more disorder than a real glass has, and the composition may really crystallise or unmix.", "cell": "Number 5 of 6. One cell's values scatter about the glass's.", "atoms_in_the_cell": {"Ga": 9, "In": 25, "O": 59, "Sn": 4}, "structure": {"method": "A learned potential's quench, last relaxed in r²SCAN+rVV10 by our DFT code.", "cubic_cell_side_angstrom": 10.691, "positions_angstrom": {"Ga": [[3.22, 2.32, 10.46], [8.62, 9.5, 0.03], [0.07, 3.39, 2.99], [2.01, 2.63, 5.52], [0.59, 0.89, 0.8], [3.25, 4.58, 4.04], [8.25, 4.58, 3.97], [5.56, 4.38, 1.31], [9.75, 1.87, 5.52]], "In": [[3.47, 4.97, 8.93], [5.81, 0.03, 9.66], [8.12, 6.31, 8.55], [3.21, 6.93, 6.48], [9.9, 4.11, 0.1], [2.67, 9.83, 9.08], [5.98, 8.22, 7.28], [9.2, 10.03, 7.96], [0.43, 6.65, 3.49], [2.56, 5.48, 1.26], [10.05, 9.73, 2.97], [5.47, 7.5, 0.02], [8.38, 7.51, 5.08], [0.92, 1.89, 8.21], [7.49, 0.04, 5.29], [7.95, 1.81, 1.52], [8.31, 6.6, 1.54], [2.78, 8.69, 1.28], [3.98, 10.18, 5.8], [0.96, 9.23, 5.84], [5.7, 2.29, 3.96], [5.36, 7.03, 3.76], [0.42, 6.96, 9.51], [0.46, 5.37, 6.47], [4.61, 1.82, 7.51]], "O": [[8.44, 1.46, 6.85], [7.36, 6.28, 3.54], [9.29, 3.01, 4.11], [6.33, 0.52, 0.9], [2.73, 1.38, 6.68], [7.14, 6.58, 6.46], [6.19, 1.91, 8.77], [9.65, 5.68, 4.89], [9.4, 4.81, 2.3], [4.82, 6.38, 7.76], [4.5, 5.63, 5.09], [4.28, 5.16, 2.55], [2.28, 3.2, 9.14], [7.35, 8.64, 1.09], [4.72, 8.24, 5.47], [0.98, 5.26, 0.0], [3.61, 2.7, 4.1], [9.14, 6.04, 10.33], [9.94, 7.79, 2.1], [7.38, 4.41, 7.97], [1.1, 2.01, 3.96], [4.31, 9.29, 10.49], [7.98, 3.12, 10.63], [1.67, 8.45, 10.25], [5.07, 10.04, 7.75], [1.33, 10.28, 2.05], [2.2, 7.18, 2.49], [6.49, 5.85, 0.78], [10.17, 8.45, 4.62], [2.35, 1.83, 1.3], [6.83, 7.86, 9.15], [3.81, 0.95, 9.38], [1.47, 7.09, 5.37], [7.91, 9.12, 6.59], [0.32, 2.9, 6.42], [6.8, 3.86, 5.07], [9.98, 6.58, 7.68], [5.56, 0.99, 5.67], [4.47, 3.84, 7.34], [2.61, 8.99, 7.16], [4.52, 0.33, 3.09], [4.86, 8.29, 2.17], [3.71, 6.4, 10.48], [9.55, 0.26, 4.64], [6.59, 3.31, 2.37], [8.01, 0.1, 9.47], [0.24, 0.02, 7.14], [7.2, 0.84, 3.32], [6.97, 8.97, 4.01], [1.05, 0.52, 9.78], [1.91, 6.04, 7.98], [10.36, 2.43, 1.41], [9.43, 0.04, 1.22], [9.95, 2.97, 8.94], [4.31, 3.76, 0.1], [1.48, 4.66, 3.01], [9.65, 8.64, 9.48], [2.33, 10.21, 4.55], [2.19, 4.45, 5.59]], "Sn": [[5.93, 4.93, 6.56], [8.01, 2.58, 8.64], [6.13, 9.91, 2.39], [2.62, 0.94, 3.11]]}}, "density": {"method": "The volume that VASP's r²SCAN+rVV10 gave after the learned potential's quench.", "known_error": "It was 4% from the measured density (root mean square) in 45 oxide glasses and dense films.", "g_per_cm3": 6.68}, "thermal_conductivity": {"method": "Calculated by the harmonic theory of Allen and Feldman, in r²SCAN+rVV10 without spin, by our plane-wave PAW DFT code. That relaxed the cell's atoms again at its volume, to 0.003 eV/Å, and found its force constants by perturbation theory, at 500 eV and Γ. They were interpolated to 4×4×4 wavevectors, with the long-ranged forces of the Born charges. A mode's diffusivity sums its couplings to the others by the heat flux, and we gave that sum's delta function a Gaussian's standard deviation of 1 meV, which is four spacings of the lower half of the modes. The modes have Bose–Einstein statistics, and the structure is frozen at every temperature. Anharmonicity, the long free paths of sound waves, any electrons' heat and a film's interfaces are left out.", "known_error": "It usually reads low, and it failed its check on films. For about 55 bulk oxide glasses at room temperature, it gave a median 0.8 of the measured value, and 0.65 to 1.1 for eight in ten. About a quarter of those were measured as diffusivities, which we multiplied by our own heat capacities. For 19 oxide and nitride films the median was 0.8 too, but that range was 0.5 to 1.6, and it predicted the changes between one laboratory's films no better than assuming none. In–Zn and In–Ga–Zn oxides read 0.45 to 0.75, and no oxide of Hf or Zr could be checked. Other temperatures are nearly unchecked, and the cold values can be much lower still, as Si₃N₄'s was at 100 K.", "at_300_k_w_per_m_k": 0.855, "along_x_y_and_z_at_300_k_w_per_m_k": [0.875, 0.804, 0.885], "by_temperature_w_per_m_k": {"100 K": 0.478, "150 K": 0.632, "200 K": 0.736, "250 K": 0.807, "300 K": 0.855, "400 K": 0.913, "500 K": 0.944, "600 K": 0.962}}, "dielectric_response": {"method": "Perturbation theory in r²SCAN+rVV10 by our DFT code, on a shifted 2×2×2 mesh, with the ions' part from the harmonic modes at Γ. One soft mode can dominate that part in a cell.", "known_error": "These weren't themselves checked against measurements. In 356 oxide cells both constants were a median 2% above those of a method in VASP, whose static constant erred by about 25% against measured oxides. That one was 1.6 to 1.8 times too high for five of nine films with much La or Zr, and only 0.4 to 0.6 of the four highest measured constants, those of Nb₂O₅, SrTa₂O₆, LaLuO₃ and a bismuth borate.", "electronic_dielectric_constant": 4.37, "static_dielectric_constant": 15.9, "mean_born_charges_e": {"Ga": 3.04, "In": 3.3, "O": -2.14, "Sn": 4.09}}, "notes_on_the_results": {"remarks": ["1 of the 6 melts showed Bragg peaks at first, and ended amorphous only when cooled again, faster."]}, "run_times": ["r²SCAN+rVV10 relaxation, perturbation theory with a field and Allen–Feldman sums in our DFT code (97 atoms): 570 s on 16 vCPUs (AMD EPYC)."]}